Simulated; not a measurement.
{"formula": "Pb3Bi2S6", "space_group": "Cmcm", "property": "relaxed structure and ground state", "method": {"name": "vdW-DF3-opt2", "program": "VASP 6.6.1", "in_general": "The crystal is relaxed with density functional theory in VASP, a plane-wave PAW code, using vdW-DF3-opt2, a nonlocal van der Waals functional, with spin. DFT starts from a learned potential's guess (PET-MAD or PET-OMat) where that lies near the starting structure, and from the starting structure too where the guess goes far. A few collinear magnetic orders are tried wherever a moment survives, and the relaxation keeps the starting symmetry unless such an order lowers it. All this is at 0 K, for perfectly ordered crystals, without zero-point energy, spin–orbit coupling or a Hubbard U. VASP gives the energies, forces and stresses, and our own optimiser moves the atoms and the cell, with the stress corrected for the finite cutoff.", "caveats": ["Spin–orbit coupling, which is left out, may narrow or close this gap. In our tests on 266 insulators with bismuth, pooled over methods from PBE and r²SCAN to hybrids and G₀W₀, it took 0.45 eV off the gap in the median, and up to 1.7.", "The real crystal has Pb and Bi mixed almost equally on two sites. This is an ordered model of it, with Bi on the one that it seems to prefer."]}, "structure": {"cell": {"a": 4.095, "b": 13.455, "c": 20.695}, "sites": [["Pb", "4c", 0, 0.178, 0.25], ["Bi", "8f", 0, 0.0844, 0.6337], ["Pb", "8f", 0, 0.3573, 0.5457], ["S", "4a", 0, 0, 0], ["S", "4c", 0, 0.8258, 0.25], ["S", "8f", 0, 0.2749, 0.1026], ["S", "8f", 0, 0.4501, 0.6654]], "relaxed_in": "vdW-DF3-opt2", "starting_structure": "a guess, made by exchanging Pb and Bi on two sites of an entry of the Crystallography Open Database", "before_relaxation": {"space_group": "Cmcm", "cell": {"a": 4.09, "b": 13.58, "c": 20.51}, "sites": [["Pb", "4c", 0, 0.1632, 0.25], ["Bi", "8f", 0, 0.082, 0.6428], ["Pb", "8f", 0, 0.3622, 0.5441], ["S", "4a", 0, 0, 0], ["S", "4c", 0, 0.81, 0.25], ["S", "8f", 0, 0.275, 0.087], ["S", "8f", 0, 0.457, 0.673]]}}, "values": {"volume_Å3_per_atom": 25.92, "density_g_per_cm3": 7.18, "formation_energy_eV_per_atom": -0.511, "band_gap_eV": 0.68, "least_direct_gap_eV": 0.68, "magnetic_order": "none"}, "notes_on_the_results": {"notes": ["Relaxed Pb₃Bi₂S₆: space group Cmcm, 22 atoms in the primitive cell, 25.92 Å³ per atom, 7.18 g/cm³", "Neighbours: Pb1 has 8 S (2 at 2.85, 4 at 3.20 and 2 at 3.32 Å, the nearest two 92° apart). Bi has 6 S at 2.69 to 2.99 Å [BiS₆ octahedron, uneven bonds, angles 84 to 95°]. Pb2 has 6 S (1 at 2.77, 4 at 2.96 and 1 at 3.26 Å). S1 has 4 Pb at 2.96 Å and 2 Bi at 2.99 Å. S2 has 2 Bi at 2.69 Å and 2 Pb at 2.85 Å. S3 has 2 Bi at 2.86 Å and 4 Pb (2 at 2.96, 1 at 3.26 and 1 at 3.32 Å). S4 has 3 Pb (1 at 2.77 and 2 at 3.20 Å) and 2 Bi at 2.81 Å.", "DFT ends in this structure both from the starting structure and from a learned potential's guess.", "Formation energy: −0.511 eV per atom, from fcc Pb (space group Fm-3m), rhombohedral Bi (space group R-3m) and orthorhombic S₈ (space group Fddd).", "Magnetism: no moments survive from a start with parallel spins.", "Band gap (vdW-DF3-opt2): 0.68 eV, direct, at the zone-boundary point k = (0, 1, 0). Spin–orbit coupling, which is left out, may narrow or close this gap. In our tests on 266 insulators with bismuth, pooled over methods from PBE and r²SCAN to hybrids and G₀W₀, it took 0.45 eV off the gap in the median, and up to 1.7. Here k is in the reciprocal axes of the conventional cell."]}, "run_times": {"this_calculation": ["The learned potential PET-MAD, first guess at the structure, which DFT may not use (22 atoms): 9 s on 4 vCPUs (Intel Xeon).", "VASP, vdW-DF3-opt2 single point, 2 runs (22 atoms, 12 k-points, spin-polarised, light settings): 1.7 to 2.2 min each on 32 vCPUs (AMD EPYC).", "The learned potential PET-OMat, finite-difference Hessian to precondition DFT's relaxation, 4 runs (22 atoms): 12 to 15 s each on 4 vCPUs (AMD EPYC), summing to 52 s.", "VASP, vdW-DF3-opt2 relaxation, 4 runs (22 atoms): from 7.6 min (40 k-points, 3 steps) to 10 min (24 k-points, 6 steps) on 32 vCPUs (AMD EPYC), summing to 35 min.", "VASP, vdW-DF3-opt2 single point with band energies (22 atoms, 40 k-points, bands at 75 k-points): 9.6 min on 32 vCPUs (AMD EPYC).", "Together these used 26 vCPU-hours."]}}